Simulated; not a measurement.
{"formula": "ThPuO4", "space_group": "R-3m", "property": "Bader charges", "method": {"name": "r²SCAN+U (U = 1 eV on Pu), with Bader's analysis of the density", "program": "our DFT code", "known_error": "In our tests on over 100 crystals, our DFT code's and VASP's mean charges of an element differed by 0.01 e in the median, and by about 0.3 e at most, in perchlorates, where our DFT code's match a calculation with all the electrons."}, "notes": ["Sites are numbered by element in the order of the structure's list, and are given only where an element's atoms differ by 0.05 e or more.", "A Bader charge is not an oxidation state: in a salt it's usually smaller, and in an alloy it also counts how the atoms share the space.", "Our own script averages the atoms' charges, and gives any maximum of the density on a bond between two like atoms of a non-metal or metalloid to those atoms.", "The values leave out spin–orbit coupling.", "The remaining notes are on the crystal's structure and ground state.", "r²SCAN+U can choose the wrong magnetic order, or give one to a crystal that really has none."], "caution": "The crystal's structure or ground state is in some doubt; see the notes after the results.", "structure": {"cell": {"a": 3.891, "c": 19.128}, "sites": [["Th", "3a", 0, 0, 0], ["Pu", "3b", 0, 0, 0.5], ["O", "6c", 0, 0, 0.1279], ["O", "6c", 0, 0, 0.3765]], "relaxed_in": "r²SCAN+U (U = 1 eV on Pu)", "starting_structure": "a calculated one from the Alexandria database"}, "values": {"mean_charges_e": {"Th": 2.77, "Pu": 2.52, "O": -1.32}, "charges_of_unlike_sites_e": {"O1": -1.28, "O2": -1.36}, "mean_basin_volumes_Å3": {"Th": 16.9, "Pu": 15.5, "O": 12.8}}, "ground_state": {"method": "r²SCAN+U", "program": "our DFT code", "energy_above_hull_meV_per_atom": 12, "magnetic_order": "ferromagnetic", "kind_of_order_is_decided_in_this_method": false}, "notes_on_the_results": {"notes": ["The remaining notes are on the crystal's structure and ground state.", "The ground state's moments on plutonium are the spins alone, without the orbital moments that spin–orbit coupling brings. The real moments on plutonium, and their order, may be quite different, or they may vanish.", "The magnetic order is undecided, since the lowest states are too close to rank with confidence."]}, "run_times": {"this_property": ["Our DFT code, r²SCAN+U single point with Bader charges (6 atoms, 512 k-points, spin-polarised): 31 s on 4 vCPUs (Intel Xeon)."]}}